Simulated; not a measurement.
{"formula": "RbCuBeSe2", "space_group": "Cmme", "property": "effective masses", "method": {"name": "r²SCAN without spin–orbit coupling or phonons, as the bare bands' conductivity masses, averaged over each edge's carriers at 300 K", "program": "The DFT code and BoltzTraP2 26.3.1", "known_error": "In our tests against HSE06 with spin–orbit coupling, r²SCAN's mean masses were 8% off for the electrons of 12 semiconductors and 13% off for the holes of nine, which were mostly too light."}, "notes": ["A carrier's mass is the harmonic mean over directions.", "The distance to the next band is the least at one k-point, among the states within 0.1 eV of the edge.", "Coordinates of k are in the reciprocal axes of the conventional cell.", "The remaining notes are on the crystal's structure and ground state.", "r²SCAN puts Cu's and Ag's filled d levels too high, so such a compound's gap is typically 0.6 to 1.1 eV too narrow, and can close."], "structure": {"cell": {"a": 5.67, "b": 13.519, "c": 6.225}, "sites": [["Rb", "4g", 0, 0.25, 0.2405], ["Cu", "4c", 0, 0, 0], ["Be", "4b", 0.25, 0, 0.5], ["Se", "8m", 0, 0.095, 0.6983]], "relaxed_in": "r²SCAN", "starting_structure": "a calculated one from the Alexandria database"}, "values": {"electron_mass_mₑ": 0.52, "electron_masses_by_direction_mₑ": {"along a": 0.49, "along c": 0.49, "along b": 0.59}, "electron_density_of_states_mass_mₑ": 0.5, "effective_density_of_conduction_states_at_300_K_per_cm3": 8.9e+18, "conduction_bottom_at": "zone-boundary point k = (0, 1, 0)", "distance_to_the_next_conduction_band_eV": 0.19, "hole_mass_mₑ": 0.71, "hole_masses_by_direction_mₑ": {"along a": 0.3, "along c": 1.3, "along b": 6.8}, "hole_density_of_states_mass_mₑ": 1.3, "effective_density_of_valence_states_at_300_K_per_cm3": 3.5e+19, "valence_top_at": "Γ", "distance_to_the_next_valence_band_eV": 0.9}, "ground_state": {"method": "r²SCAN", "program": "dft", "energy_above_hull_meV_per_atom": 45, "magnetic_order": "none"}, "run_times": {"this_property": ["r²SCAN single point with band energies (10 atoms, 48 k-points, bands at 50 k-points): 18 s on 4 vCPUs (Intel Xeon).", "r²SCAN single point with band energies, 5 runs (10 atoms, 48 k-points): from 5 s (bands at 251 k-points) to 16 s (bands at 197 k-points) on 16 vCPUs, summing to 42 s.", "BoltzTraP2, band interpolation and Boltzmann transport (10 atoms, 3 bands, 725 irreducible k-points): 20 s on 4 vCPUs (Intel Xeon).", "Together these used 14 vCPU-minutes."]}}